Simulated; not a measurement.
{"formula": "C6H18FeHgN4Sb2Se5", "space_group": "P-1", "property": "one free layer's structure and bands, and the energy to peel it off the crystal", "method": {"name": "r²SCAN+rVV10, with HSE06 for the gap that is marked so", "program": "dft", "known_error": "Layers with moments or a Hubbard U are all but untested against measurement, and in our tests of r²SCAN+rVV10 on others its exfoliation energies lay within the wide scatter of measurements for three crystals and 35% under the one measurement for a fourth, the gaps of 11 monolayers were on average a fifth narrower than tunnelling spectra give on a substrate (which itself narrows them), and the ionisation energies of three dichalcogenides were within 0.15 eV of the usual values on a substrate, so that with the narrow gaps their affinities came out 0.4 to 0.6 eV too large, while wide-gap BN's ionisation energy was 1.5 eV too small. Those tests were all without HSE06."}, "notes": ["Here k is in the reciprocal vectors of the layer's cell.", "The layer's other figures leave out spin–orbit coupling.", "The free layer keeps the order of spins that it has within the crystal, and no other was tried.", "The shortest contact between the crystal's layers is H–H.", "The layer was relaxed with about 14 Å of vacuum between its images, keeping its symmetry, and wasn't tested for distortions or unstable vibrations. Its cell is converged to about 0.3% by its stress, with any steps made between relaxations in fixed cells.", "The space group and the ground state are the bulk crystal's, as are the sizes of the errors in the later notes, though their warnings about the method hold for the layer too.", "The remaining notes are on the crystal's structure and ground state.", "Without a U, the gap in r²SCAN+rVV10 of a compound with moments on an open d shell can be several times too narrow.", "r²SCAN+rVV10 can choose the wrong magnetic order, or give one to a crystal that really has none."], "caution": "Some of these results are doubtful; see the notes after them.", "values": {"exfoliation_energy_meV_per_Å2": 19.4, "exfoliation_energy_meV_per_atom": 21, "layer_band_gap_eV": 1.05, "layer_gap_is_direct": null, "layer_least_direct_gap_eV": 1.05, "layer_least_direct_gap_at": "a point near k = (0.33, 0)", "layer_band_gap_hse06_eV": 2.11, "layer_band_gap_with_spin_orbit_eV": 1.04, "layer_ionisation_energy_eV": 3.36, "layer_electron_affinity_eV": 2.31, "layer_magnetic_order": "antiferromagnetic", "layer_thickness_between_outermost_nuclei_Å": 12.89, "layer_strain_when_freed_percent": {"least": -0.9, "greatest": 1.8}, "layer_spacing_in_the_crystal_Å": 11.6, "shortest_contact_between_layers_Å": 2.54}, "structure": {"free_layer": {"layer_group_in_its_standard_setting": "p-1", "cell": {"a": 7.501, "b": 10.653, "gamma": 93.51}, "columns": ["element", "x", "y", "height_Å", "moment_within_its_sphere_μB"], "atoms": [["N", 0.903, 0.5429, -4.739, -0.04], ["N", 0.6041, 0.6028, -3.237, -0.01], ["N", 0.9096, 0.3513, -2.828, -0.01], ["N", 0.0552, 0.6785, -2.526, -0.01], ["N", 0.9448, 0.3215, 2.526, 0.01], ["N", 0.0904, 0.6487, 2.828, 0.01], ["N", 0.3959, 0.3972, 3.237, 0.01], ["N", 0.097, 0.4571, 4.739, 0.04], ["H", 0.7517, 0.591, -6.445, 0.0], ["H", 0.9659, 0.4029, -6.155, 0.0], ["H", 0.1052, 0.6421, -5.882, 0.0], ["H", 0.6606, 0.4652, -5.455, 0.0], ["H", 0.4894, 0.6508, -5.117, 0.0], ["H", 0.958, 0.7363, -5.005, 0.0], ["H", 0.1219, 0.4315, -4.848, 0.0], ["H", 0.6812, 0.7419, -4.613, 0.0], ["H", 0.7514, 0.3005, -4.476, 0.0], ["H", 0.957, 0.2294, -4.469, 0.0], ["H", 0.2532, 0.7456, -3.922, 0.0], ["H", 0.2344, 0.5806, -3.655, 0.0], ["H", 0.5129, 0.5275, -3.162, 0.0], ["H", 0.5561, 0.6734, -2.672, 0.0], ["H", 0.0391, 0.342, -2.53, 0.0], ["H", 0.0072, 0.7668, -2.507, 0.0], ["H", 0.8327, 0.289, -2.269, 0.0], ["H", 0.1363, 0.6731, -1.712, 0.0], ["H", 0.8637, 0.3269, 1.712, 0.0], ["H", 0.1673, 0.711, 2.269, 0.0], ["H", 0.9928, 0.2332, 2.507, 0.0], ["H", 0.9609, 0.658, 2.53, 0.0], ["H", 0.4439, 0.3266, 2.672, 0.0], ["H", 0.4871, 0.4725, 3.162, 0.0], ["H", 0.7656, 0.4194, 3.655, 0.0], ["H", 0.7468, 0.2545, 3.922, 0.0], ["H", 0.043, 0.7706, 4.469, 0.0], ["H", 0.2486, 0.6995, 4.476, 0.0], ["H", 0.3188, 0.2581, 4.613, 0.0], ["H", 0.8781, 0.5685, 4.848, 0.0], ["H", 0.042, 0.2637, 5.005, 0.0], ["H", 0.5106, 0.3492, 5.117, 0.0], ["H", 0.3394, 0.5348, 5.455, 0.0], ["H", 0.8948, 0.3579, 5.882, 0.0], ["H", 0.0341, 0.597, 6.155, 0.0], ["H", 0.2483, 0.409, 6.445, 0.0], ["Hg", 0.2249, 0.0679, -2.679, 0.0], ["Hg", 0.7751, 0.9321, 2.679, 0.0], ["Fe", 0.8469, 0.5399, -2.44, -3.3], ["Fe", 0.1531, 0.4602, 2.44, 3.3], ["Sb", 0.7379, 0.0221, -1.468, 0.0], ["Sb", 0.432, 0.3093, -0.457, -0.01], ["Sb", 0.568, 0.6907, 0.457, 0.01], ["Sb", 0.2621, 0.9779, 1.468, 0.0], ["C", 0.7319, 0.5577, -5.412, 0.0], ["C", 0.9794, 0.4233, -5.081, 0.0], ["C", 0.0311, 0.651, -4.941, 0.0], ["C", 0.6198, 0.6463, -4.633, 0.0], ["C", 0.8936, 0.3168, -4.257, 0.0], ["C", 0.1585, 0.6646, -3.766, 0.0], ["C", 0.8415, 0.3354, 3.766, 0.0], ["C", 0.1064, 0.6832, 4.257, 0.0], ["C", 0.3802, 0.3537, 4.633, 0.0], ["C", 0.9689, 0.349, 4.941, 0.0], ["C", 0.0206, 0.5767, 5.081, 0.0], ["C", 0.2681, 0.4423, 5.412, 0.0], ["Se", 0.9199, 0.9768, -3.598, 0.0], ["Se", 0.3877, 0.2992, -3.03, 0.0], ["Se", 0.4524, 0.8942, -2.12, 0.0], ["Se", 0.7574, 0.5026, -0.086, -0.03], ["Se", 0.8691, 0.8473, -0.002, 0.0], ["Se", 0.1309, 0.1527, 0.002, 0.0], ["Se", 0.2426, 0.4974, 0.086, 0.03], ["Se", 0.5476, 0.1058, 2.12, 0.0], ["Se", 0.6123, 0.7008, 3.03, 0.0], ["Se", 0.0801, 0.0232, 3.598, 0.0]], "relaxed_in": "r²SCAN+rVV10"}, "bulk_crystal": {"cell": {"a": 7.475, "b": 10.574, "c": 12.613, "alpha": 69.1, "beta": 79.83, "gamma": 88.03}, "sites": [["N", "2i", 0.0069, 0.2652, 0.2767], ["N", "2i", 0.1735, 0.9574, 0.2362], ["N", "2i", 0.2125, 0.2252, 0.0806], ["N", "2i", 0.4811, 0.2258, 0.2086], ["H", "2i", -0.0053, 0.1133, 0.0711], ["H", "2i", 0.0384, 0.9294, 0.265], ["H", "2i", 0.0522, 0.3514, 0.2845], ["H", "2i", 0.0366, 0.3661, -0.0143], ["H", "2i", 0.0928, 0.777, 0.6532], ["H", "2i", 0.1465, 0.7848, 0.8264], ["H", "2i", 0.1577, 0.612, 0.8403], ["H", "2i", 0.1597, 0.903, 0.0901], ["H", "2i", 0.1637, 0.4263, 0.0651], ["H", "2i", 0.1769, 0.143, 0.9538], ["H", "2i", 0.2451, 0.8774, 0.2789], ["H", "2i", 0.3644, 0.9821, 0.088], ["H", "2i", 0.3637, 0.6463, 0.9522], ["H", "2i", 0.3997, 0.3468, 0.9332], ["H", "2i", 0.4319, 0.4184, 0.0996], ["H", "2i", 0.4312, 0.8512, 0.79], ["H", "2i", 0.4724, 0.1847, 0.0085], ["H", "2i", 0.4805, 0.7287, 0.7394], ["Hg", "2i", 0.1599, 0.3333, 0.72], ["Fe", "2i", 0.219, 0.1321, 0.2748], ["Sb", "2i", 0.2985, 0.5732, 0.3777], ["Sb", "2i", 0.4274, 0.1709, 0.5342], ["C", "2i", 0.0671, 0.6975, 0.8312], ["C", "2i", 0.0884, 0.3384, 0.0672], ["C", "2i", 0.143, 0.1189, 0.0473], ["C", "2i", 0.2165, 0.9832, 0.1112], ["C", "2i", 0.3988, 0.2714, 0.0199], ["C", "2i", 0.495, 0.3269, 0.091], ["Se", "2i", 0.127, 0.3421, 0.4966], ["Se", "2i", 0.164, 0.6143, 0.1924], ["Se", "2i", 0.252, 0.0028, 0.4785], ["Se", "2i", 0.3176, 0.0887, 0.7555], ["Se", "2i", 0.4027, 0.5267, 0.6858]], "relaxed_in": "r²SCAN+rVV10", "starting_structure": "a measured one from the Crystallography Open Database"}}, "ground_state": {"method": "r²SCAN+rVV10", "program": "dft", "energy_above_hull_meV_per_atom": 80, "magnetic_order": "antiferromagnetic"}, "notes_on_the_results": {"notes": ["The layer's gap comes out indirect, with its valence top at k = (0.5, 0) and its conduction bottom at a point near k = (0.33, 0), but by under 0.1 eV, too little for the method to settle.", "In HSE06, by the DFT code, at the same positions and without spin–orbit coupling, the layer's gap is 2.11 eV. The crystal's gap in HSE06 is 2.41 eV.", "In the DFT code's r²SCAN+rVV10, the layer's gap is 1.04 eV with spin–orbit coupling and 1.05 eV without. The run with the coupling was started with the spins along the layer's normal."]}, "run_times": {"this_property": ["r²SCAN+rVV10 single point, 10 runs (74 atoms, spin-polarised): from 48 s (9 k-points, cell with vacuum) to 1.9 min (3×3×3 k-mesh) on 16 vCPUs, summing to 12 min.", "r²SCAN+rVV10 relaxation in a fixed cell, 8 runs (74 atoms, spin-polarised): from 2.3 min (9 k-points, cell with vacuum, 10 steps) to 4.9 min (3×3×3 k-mesh, 10 steps) on 16 vCPUs, summing to 27 min.", "r²SCAN+rVV10 single point with band energies, 5 runs (74 atoms, spin-polarised, cell with vacuum): from 2.9 min (6 k-points, bands at 12 k-points) to 4.9 min (9 k-points, bands at 48 k-points) on 16 vCPUs, summing to 17 min.", "HSE06 single point with band energies, 2 runs (74 atoms, spin-polarised): 2.7 min (6 k-points, bands at 5 k-points) and 6.3 min (4 k-points, bands at 3 k-points, cell with vacuum) on 32 vCPUs (AMD EPYC).", "r²SCAN+rVV10+SOC single point with band energies (74 atoms, 6 k-points, bands at 12 k-points, cell with vacuum): 4.0 min on 16 vCPUs (AMD EPYC).", "Together these used 21 vCPU-hours."]}}